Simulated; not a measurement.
{"formula": "RbTbS2", "space_group": "R-3m", "property": "infrared spectrum", "method": {"name": "r²SCAN+rVV10, from the harmonic vibrations at Γ and the Born charges, with the response to a field in r²SCAN", "program": "our DFT code", "known_error": "In our tests of r²SCAN on 200 measured infrared and Raman lines of 41 crystals, half of the frequencies were within 1.6% and nine in ten within 7%, soft ones worst, but no intensity was compared with a measurement; none of those tests used our PAW files with 4f in the core."}, "notes": ["By symmetry, the optical modes are A1g + Eg, seen in Raman spectra alone; and 2A2u + 2Eu, seen in infrared spectra alone.", "Only a few kinds of bond are examined in naming a mode's motion, so it may also stretch others.", "The lines are at their harmonic, transverse frequencies. Stability away from Γ wasn't calculated. Intensities are areas, averaged over directions and for a mole of the formula as it's written. A relative one has the largest as 100, and is null where symmetry forbids the line. Brackets give the direction of the field that is absorbed. Only the main shares of the kinetic energy are given.", "The remaining notes are on the crystal's structure and ground state.", "Tb is calculated as trivalent, with its 4f electrons held in the core, so their moment and levels are left out. Its PAW file is pslibrary's, regenerated with an added f projector that was set by agreement with VASP.", "The gap in r²SCAN+rVV10 is usually too narrow, but the 4f levels that are left out, above all Pr's and Tb's, can really lie inside a wide gap, and make the real one narrower still."], "values": {"infrared_active_lines": 4, "strongest_line_cm-1": 177, "its_intensity_km_per_mol": 1117, "total_intensity_km_per_mol": 1394, "highest_polar_longitudinal_frequency_cm-1": 295, "lines": [{"frequency_cm-1": 75, "symmetry": "Eu (⊥ c)", "relative_intensity": 0, "raman_active": false, "kinetic_energy": "Rb 70%, Tb 29%"}, {"frequency_cm-1": 126, "symmetry": "A2u (∥ c)", "relative_intensity": 5, "raman_active": false, "kinetic_energy": "Rb 72%, Tb 19%"}, {"frequency_cm-1": 177, "symmetry": "Eu (⊥ c)", "relative_intensity": 100, "raman_active": false, "kinetic_energy": "S 78%, Tb 20%", "motion": "stretches Tb–S"}, {"frequency_cm-1": 217, "symmetry": "Eg", "relative_intensity": null, "raman_active": true, "kinetic_energy": "S 100%", "motion": "stretches Tb–S"}, {"frequency_cm-1": 240, "symmetry": "A2u (∥ c)", "relative_intensity": 20, "raman_active": false, "kinetic_energy": "S 71%, Tb 29%", "motion": "stretches Tb–S"}, {"frequency_cm-1": 278, "symmetry": "A1g", "relative_intensity": null, "raman_active": true, "kinetic_energy": "S 100%"}]}, "structure": {"cell": {"a": 4.058, "c": 22.838}, "sites": [["Rb", "3a", 0, 0, 0], ["Tb", "3b", 0, 0, 0.5], ["S", "6c", 0, 0, 0.2315]], "relaxed_in": "r²SCAN+rVV10", "starting_structure": "a measured one from the Crystallography Open Database"}, "ground_state": {"method": "r²SCAN+rVV10", "program": "our DFT code", "energy_above_hull_meV_per_atom": 0, "magnetic_order_without_4f_moments": "none"}, "notes_on_the_results": {"notes": ["The Born charges, as means over directions and each element's atoms, are 1.29 for Rb, 3.52 for Tb and −2.41 for S. A line's dipole needn't follow from the mean Born charges, since their principal values run from 1.03 to 1.81 for Rb and from 1.95 to 4.31 for Tb."]}, "run_times": {"this_property": ["Our DFT code, r²SCAN+rVV10 finite-difference Γ-point phonons with their ground state (4 atoms, 100 k-points): 3.7 min on 4 vCPUs (AMD EPYC).", "Our DFT code, r²SCAN DFPT permittivity and Born charges with their ground state (4 atoms, 100 k-points, 240-point k-mesh for the field's response in a reduced basis, 1,400-point k-mesh for the sum of the electric susceptibility): 2.3 min on 4 vCPUs (AMD EPYC).", "Together these used 24 vCPU-minutes."]}}